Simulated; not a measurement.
{"formula": "LiCuRuF6", "space_group": "Pc", "property": "effective masses", "method": {"name": "r²SCAN without spin–orbit coupling or phonons, as the bare bands' conductivity masses, averaged over each edge's carriers at 300 K", "program": "The DFT code and BoltzTraP2 26.3.1"}, "notes": ["A carrier's mass is the harmonic mean over directions.", "The distance to the next band is the least at one k-point, among the states within 0.1 eV of the edge.", "A density-of-states mass is that of one band with both spins which would hold as many carriers.", "The moments are held in their order, which a real crystal may have lost at 300 K. Another order, even of nearly the same energy, can halve or double a heavy mass.", "Coordinates of k are in the reciprocal axes of the conventional cell.", "The remaining notes are on the crystal's structure and ground state.", "r²SCAN can choose the wrong magnetic order, or give one to a crystal that really has none."], "caution": "Some of these results are doubtful; see the notes after them.", "structure": {"cell": {"a": 4.644, "b": 4.602, "c": 10.365, "beta": 114.15}, "sites": [["Li", "2a", 0, 0.2353, 0], ["Cu", "2a", 0.3278, 0.2509, 0.3315], ["Ru", "2a", 0.6641, 0.2637, 0.6672], ["F", "2a", 0.0188, 0.4571, 0.833], ["F", "2a", 0.3181, 0.0658, 0.5015], ["F", "2a", 0.3501, 0.4482, 0.1684], ["F", "2a", 0.6332, 0.043, 0.8277], ["F", "2a", 0.7044, 0.48, 0.5139], ["F", "2a", 0.9627, 0.0202, 0.1573]], "relaxed_in": "r²SCAN", "starting_structure": "a calculated one from the Alexandria database"}, "values": {"electron_mass_mₑ": 11, "electron_masses_by_direction_mₑ": {"at 23° from [101]": 5.6, "along b": 19, "at 22° from [10−1]": 20}, "electron_density_of_states_mass_mₑ": 8.3, "effective_density_of_conduction_states_at_300_K_per_cm3": 6e+20, "conduction_bottom_at": "near k = (0.23, 0, −0.39)", "distance_to_the_next_conduction_band_of_its_spin_eV": 0.0, "distance_to_the_conduction_bottom_of_the_other_spin_eV": 1.79, "hole_mass_mₑ": 8.0, "hole_masses_by_direction_mₑ": {"along b": 6.4, "at 2° from a": 6.5, "at 2° from the normal to the ab plane": 15}, "hole_density_of_states_mass_mₑ": 4.4, "effective_density_of_valence_states_at_300_K_per_cm3": 2.3e+20, "valence_top_at": "Γ", "distance_to_the_next_valence_band_of_its_spin_eV": 0.0, "distance_to_the_valence_top_of_the_other_spin_eV": 0.61}, "ground_state": {"method": "r²SCAN", "program": "dft", "energy_above_hull_meV_per_atom": 14, "magnetic_order": "ferromagnetic", "kind_of_order_is_decided_in_this_method": false}, "notes_on_the_results": {"notes": ["HSE06 puts the conduction bottom at Γ, so the electrons' masses may differ from these.", "The gap of these bands, 0.25 eV, is well under HSE06's, 2.17, but HSE06 can overstate the gaps of such compounds, so either may be the nearer.", "The remaining notes are on the crystal's structure and ground state.", "The crystal's relaxation began in space group P4_2nm with 18 atoms in the primitive cell, and didn't keep that symmetry.", "The magnetic order is undecided, since an order that lay near or below parallel spins in rougher runs has no final run on this structure.", "Without a U, the gap in r²SCAN of a compound with moments on an open d shell can be several times too narrow.", "The ground state leaves out spin–orbit coupling, which is strong on Ru, and can change or remove the moments, and with them the order and any gap."], "on_the_method": {"known_error": "We have no test on magnets or on bands as narrow as its electrons' and holes', whose masses depend strongly on the functional, and whose real carriers often hop as small polarons."}}, "run_times": {"this_property": ["r²SCAN single point with band energies, 6 runs (18 atoms, 180 k-points, spin-polarised): from 38 s (bands at 86 k-points) to 3.7 min (bands at 320 k-points) on 16 vCPUs (Intel Xeon), summing to 8.9 min.", "BoltzTraP2, band interpolation and Boltzmann transport (18 atoms, 8 bands, 410 irreducible k-points): 10 s on 4 vCPUs (Intel Xeon).", "Together these used 2.4 vCPU-hours."]}}